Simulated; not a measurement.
{"formula": "HNO3", "space_group": "P2_1/c", "property": "refractive index and optical absorption", "method": {"name": "r²SCAN+rVV10 by independent particles, moved to HSE06's gap, without excitons, local fields, phonons or spin–orbit coupling", "program": "dft", "known_error": "In our tests on three crystals of molecules or rare-gas atoms the refractive index was 6 to 9% too high, partly because their relaxed cells are denser than the measured ones."}, "notes": ["Local fields, which are strong in a molecule or a molecular ion, would lower the index most along its bonds, and can halve the birefringence.", "The onsets rest on HSE06's gap, which is too narrow in such crystals, and leave out excitons, which lower a real edge and so take back much of that error, or reverse it. In our two tests, that gap lay 0.3 and 0.4 eV above the measured edge of absorption.", "The remaining notes are on the crystal's structure and ground state.", "In a crystal of molecules, the gap in r²SCAN+rVV10 was typically 35 to 45% narrower than by G₀W₀ in our tests."], "values": {"refractive_index_at_long_wavelengths": 1.62, "electronic_permittivity": 2.61, "refractive_index_at_589_nm": 1.64, "refractive_index_at_589_nm_by_polarisation": {"perpendicular to the bc plane": 1.55, "along c": 1.63, "along b": 1.72}, "birefringence_at_long_wavelengths": 0.164, "birefringence_at_589_nm": 0.171, "abbe_number": 42, "onset_of_direct_absorption_at_1_per_μm_eV": 6.14, "onset_above_band_gap_eV": 0.19, "onset_of_direct_absorption_at_10_per_μm_eV": 6.5, "direct_absorption_at_589_nm_per_μm": 0, "efficiency_of_an_ideal_solar_cell_0.5_μm_thick_by_direct_absorption_percent": 0.0}, "structure": {"cell": {"a": 7.28, "b": 8.362, "c": 7.884, "beta": 122.47}, "sites": [["N", "4e", 0.0152, 0.2362, 0.2364], ["N", "4e", 0.4845, 0.0758, 0.7232], ["H", "4e", 0.0239, 0.039, 0.7524], ["H", "4e", 0.4934, 0.1997, 0.2179], ["O", "4e", 0.0851, 0.1174, 0.1988], ["O", "4e", 0.0949, 0.1243, 0.7168], ["O", "4e", 0.1135, 0.7396, 0.212], ["O", "4e", 0.3898, 0.583, 0.5972], ["O", "4e", 0.4041, 0.5455, 0.1228], ["O", "4e", 0.4208, 0.2122, 0.616]], "relaxed_in": "r²SCAN+rVV10", "starting_structure": "a calculated one from the Materials Project"}, "ground_state": {"method": "r²SCAN+rVV10", "program": "dft", "energy_above_hull_meV_per_atom": 0, "magnetic_order": "none"}, "notes_on_the_results": {"notes": ["Every transition is moved up by 1.55 eV, which makes the least direct gap 5.97 eV, as in HSE06. That is also its band gap, to within 0.02 eV.", "The transition across r²SCAN+rVV10's least direct gap, at Γ, is weak: its Kane energy 2|p|²/m is 0.02 eV, as a mean over polarisations. Several states lie at each end, and the Kane energy is summed over those at one end. The first transition at that point whose mean Kane energy is 1 eV or more lies 0.78 eV higher.", "Some polarisation reaches 1 per μm at 6.04 eV, and at 6.21 eV all of them do, a spread of 0.17 eV. The first polarisation lies at 46° from c and the last at 24° from c, 70° apart.", "Up to 13 eV, the mean ε₂, smoothed by 0.1 eV, has peaks of 6.1 at 7.3 eV and 1.7 at 11.9 eV."]}, "run_times": {"this_property": ["HSE06 single point with band energies (40 atoms, 20 k-points, bands at 7 k-points): 27 s on 16 vCPUs (AMD EPYC).", "r²SCAN+rVV10 single point with independent-particle optics (40 atoms, 48 k-points, 194 bands, k·p interpolation between the k-points): 31 s on 16 vCPUs (AMD EPYC).", "r²SCAN+rVV10 single point with independent-particle optics (40 atoms, 48 k-points, 1 k-point for the optics, 61 empty bands): 20 s on 16 vCPUs (AMD EPYC).", "Together these used 21 vCPU-minutes."]}}